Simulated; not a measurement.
{"formula": "Cd3In2Se3S3", "space_group": "R3", "property": "spin–orbit splittings at the band edges", "method": {"name": "r²SCAN with spin–orbit coupling", "program": "dft", "known_error": "In our tests on 11 semiconductors with no atom heavier than tellurium, r²SCAN's split-off energies were typically 5% under the measured ones (in Carrier and Wei, arXiv:cond-mat/0403409), while its gaps are usually too narrow, and its spin splittings have had only one test against measurement (Sakano et al., arXiv:1205.3005)."}, "notes": ["The bands, and so the gap, were made self-consistent with spin–orbit coupling, with no atom moved.", "The remaining notes are on the crystal's structure and ground state.", "The gap in r²SCAN+rVV10 is typically 20 to 30% too narrow, by our tests."], "values": {"r²SCAN_gap_without_the_coupling_eV": 1.39, "r²SCAN_gap_with_the_coupling_eV": 1.28, "valence_top_at": "Γ", "conduction_bottom_at": "Γ", "valence_spin_splitting_meV": 0, "valence_spin_splitting_coefficient_α_eV_Å": 0.07, "conduction_spin_splitting_meV": 0, "conduction_spin_splitting_coefficient_α_eV_Å": "under 0.05"}, "structure": {"cell": {"a": 7.259, "c": 20.06}, "sites": [["Cd", "9b", 0.002, 0.3016, 0], ["In", "3a", 0, 0, 0.1652], ["In", "3a", 0, 0, 0.4975], ["Se", "3a", 0, 0, 0.2938], ["Se", "3a", 0, 0, 0.6274], ["Se", "3a", 0, 0, 0.9331], ["S", "9b", 0.0015, 0.3486, 0.7929]], "relaxed_in": "r²SCAN+rVV10", "starting_structure": "a calculated one, made by putting other elements into a structure from the Materials Project or the Crystallography Open Database and relaxing it with the learned potential PET-OMat"}, "ground_state": {"method": "r²SCAN+rVV10", "program": "dft", "energy_above_hull_meV_per_atom": 62, "magnetic_order": "none"}, "notes_on_the_results": {"notes": ["Without the coupling, the valence edge at Γ has three levels within 221 meV. With it, the second pair of levels there lies 145 meV lower than the first, and the third 394 meV lower. The closest fit to one threefold level has a split-off energy of 259 meV. That doesn't count as a value, since the fit misses one of the levels by 25 meV.", "Without the coupling, the conduction edge isn't a threefold level that lies clear of the other bands, so it gets no split-off energy.", "Spins at the valence edge: the band's two branches lie within 1 meV of each other. Near Γ they part by 2αk, with a linear coefficient α of 0.07 eV Å along [0 0 1] and next to nothing across it. The spins keep mostly to one axis, along [0 0 1]. Their component along it makes up 100% of their squared length, with each direction of k weighted by its splitting squared. Rashba's pattern makes up 0% of the spins' squared length, with the same weights.", "Spins at the conduction edge: the band's two branches lie within 1 meV of each other. Near Γ they have no splitting that is linear in k, or one with a coefficient under 0.05 eV Å. The fit gives about 0.020, which is too small to be resolved here."]}, "run_times": {"this_property": ["r²SCAN single point, 2 runs (11 atoms): 12 s (50 k-points) and 32 s (5×5×5 k-mesh) on 4 vCPUs (Intel Xeon).", "r²SCAN single point with band energies, 2 runs (11 atoms, 50 k-points): 19 s (bands at 3 k-points) and 43 s (bands at 36 k-points) on 4 vCPUs (Intel Xeon).", "r²SCAN+SOC single point with band energies (11 atoms, 50 k-points, with a search for the band edges over many further k-points): 51 s on 16 vCPUs (Intel Xeon).", "Together these used 21 vCPU-minutes."]}}